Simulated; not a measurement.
{"material": "ZnO with Li on 4.17% of the cation sites and Sc on 4.17% of the cation sites, stress-free", "series": ["ZnO with 2 Li on cation sites and 2 X on cation sites, in a cell of 48 formula units, stress-free: the element X changes", "ZnO with n Li on cation sites and n Sc on cation sites, in a cell of 48 formula units, stress-free: the number n changes"], "method": "Plane-wave PAW DFT in our DFT code, with static nuclei, in a neutral periodic cell of 48 formula units, Zn44Li2Sc2O48. Structures were searched with the learned potential PET-MAD, which also proposed the steps, and relaxed on r²SCAN+rVV10's forces at the k-point (¼, ¼, ¼). Values in r²SCAN, PBEsol and LDA are each relaxed again in that functional, on its own lattice, and HSE06's are single points on the r²SCAN+rVV10 structures. Energies, gaps and charges are taken on four k-points that include Γ, after a search for lower electronic states, which also tries spin in the main method, and in the others if the gap is narrow. A gap is between the last filled and the first empty level there, a defect's included. The smooth cutoff is centred at 570 eV, or 510 eV in HSE06. The cell's size and c/a are free, and it keeps its hexagonal shape. The cations are in one fixed quasi-random arrangement. Coordinations are Hoppe's effective ones, with their weighted bond lengths. The dopants' and vacancies' sites aren't searched again in the reversed state, so it can differ in energy. Uniform reversal is a climbing elastic band on which the columns of atoms along c are held in step. The atoms are otherwise free. A barrier is its top over the starting state. That top wasn't tested for a second unstable direction, so a lower way may lie beside it. The polarisation is half the charge that a reversal moves along c, by Berry phases. Those phases, and the images' and the reversed state's energies, are at (¼, ¼, ¼). The steepest slope is the field along c at which the band's own path would run downhill throughout. Nothing is relaxed in a field, so it only estimates the intrinsic coercive field. Real films switch by nuclei and moving walls, at lower fields. The free path holds no atoms, and its barrier depends on the cell's size. It was searched with PET-MAD, on which its way between the saddles rests. The other methods have only the saddle that is highest in the main one.", "known_errors": ["The checks against measurements give mean differences, for r²SCAN+rVV10 unless another method is named. Our marks were set beforehand. A value's is in brackets, and changes between compositions or stresses have to be within 50% of their size, with 80% going the right way.", "The polarisation, against the remanent one of AlScN, AlBN, AlYN, AlGdN, GaScN and ZnMgO films: 7% off on 15 values (mark 10%); the changes are 37% off; 6 of 6 go the right way. This met our marks.", "The steepest slope of a uniform reversal's energy against its polarisation, in stress-free cells, against alloy films' coercive fields: 4.0 times as large on 9 values (mark 50%). This missed our marks. In clamped AlScN it's 6 times. Films switch by nuclei and moving walls.", "That slope's relative changes, against those of coercive fields: the changes are 39% off; 12 of 14 go the right way. This met our marks.", "Barriers have no measured values. Other dopants weren't checked, nor the effects of vacancies.", "VASP's r²SCAN+rVV10 differs by 1% on 6 barriers (of 228 meV per formula unit on average).", "In undoped crystals, on 24 barriers (of 409 meV per formula unit on average), the differences from the RPA are 3% for r²SCAN+rVV10, 4% for r²SCAN, 8% for PBEsol, 4% for LDA and 2% for HSE06.", "The free path is searched twice, the second time harder, and the lower sound one is kept. ", "Our DFT code warns that the Berry phases' mesh is coarse, but 2×2×4 k-points changed 7 polarisations by 0.2% at most.", "Another quasi-random arrangement of the dopants changed 12 uniform barriers by 4% on average, and 19 meV per formula unit at most."], "starting_state": {"r²SCAN+rVV10": {"a_A": 3.234, "c_A": 5.18, "c_over_a": 1.602, "mean_u": 0.3814, "least_and_most_buckling_of_a_column_A": [0.58, 0.63], "volume_per_cation_site_A3": 23.46, "by_element": {"Zn": {"coordination": 4.0, "bond_A": 1.966, "bader_charge_e": 1.29}, "Li": {"coordination": 4.0, "bond_A": 1.969, "bader_charge_e": 0.89}, "Sc": {"coordination": 4.0, "bond_A": 1.987, "bader_charge_e": 2.02}, "O": {"coordination": 4.0, "bond_A": 1.968, "bader_charge_e": -1.3}}}, "gap_eV": {"r²SCAN+rVV10": 1.37, "HSE06": 2.69}}, "uniform_reversal": {"by the layered hexagonal structure": {"motion": "Each buckled layer flattens, and buckles the other way.", "barrier_meV_per_formula_unit": {"r²SCAN+rVV10": 80.0, "r²SCAN": 90.8, "PBEsol": 94.1, "LDA": 94.2, "HSE06": 101.9}, "polarisation_uC_per_cm2": {"r²SCAN+rVV10": 83.8, "r²SCAN": 83.3, "PBEsol": 84.3, "LDA": 86.8}, "steepest_slope_as_a_field_there_and_back_MV_per_cm": {"r²SCAN+rVV10": [13.2, 13.0], "r²SCAN": [14.8, 14.2], "PBEsol": [15.0, 14.4], "LDA": [15.3, 14.7]}, "reversed_state's_energy_meV_per_formula_unit": {"r²SCAN+rVV10": -0.3, "r²SCAN": -0.1, "PBEsol": -0.1, "LDA": -0.2}, "r²SCAN+rVV10": {"anions'_mean_travel_against_the_cations_A": 1.227, "effective_charge_of_an_anion_over_that_travel_e": -2.0, "images": {"charge_switched_uC_per_cm2": [0.0, 6.5, 14.5, 24.8, 38.0, 56.6, 80.8, 108.9, 128.7, 142.4, 152.6, 160.9, 167.6], "energy_meV_per_formula_unit": [0.0, 5.6, 20.1, 39.7, 60.2, 76.0, 80.3, 75.6, 59.0, 37.9, 18.5, 4.7, -0.3], "largest_force_left_eV_per_A": 0.03}}, "top": {"r²SCAN+rVV10": {"a_A": 3.417, "c_A": 4.443, "c_over_a": 1.3, "mean_u": 0.4962, "least_and_most_buckling_of_a_column_A": [0.01, 0.02], "volume_per_cation_site_A3": 22.46, "by_element": {"Zn": {"coordination": 4.4, "bond_A": 2.022, "bader_charge_e": 1.31}, "Li": {"coordination": 4.1, "bond_A": 2.033, "bader_charge_e": 0.9}, "Sc": {"coordination": 4.8, "bond_A": 2.039, "bader_charge_e": 2.04}, "O": {"coordination": 4.4, "bond_A": 2.024, "bader_charge_e": -1.32}}}, "gap_eV": {"r²SCAN+rVV10": 1.48, "HSE06": 2.75}}}}, "lowest_free_path_found": {"search": "PET-MAD relaxed 10 paths, towards 1 reversed state. The one that was kept, by its r²SCAN+rVV10 top, began as the route by the layered hexagonal structure, taken by single columns. It has 16 high summits in PET-MAD, of which r²SCAN+rVV10 refined 1.", "barrier_meV_per_formula_unit": {"r²SCAN+rVV10": 61.4, "r²SCAN": 56.5, "PBEsol": 54.7, "LDA": 61.8, "HSE06": 50.4}, "r²SCAN+rVV10": {"barrier_eV_per_cell": 2.95, "barrier_over_the_lowest_uniform_one": 0.77, "columns_at_the_top": {"under a fifth of the way": 8, "on their way": 1, "over four fifths of the way": 15}}, "top": {"r²SCAN+rVV10": {"a_A": 3.262, "c_A": 5.191, "c_over_a": 1.591, "mean_u": 0.5353, "least_and_most_buckling_of_a_column_A": [-0.62, 0.63], "volume_per_cation_site_A3": 23.92, "by_element": {"Zn": {"coordination": 3.9, "bond_A": 1.963, "bader_charge_e": 1.29}, "Li": {"coordination": 3.9, "bond_A": 1.963, "bader_charge_e": 0.89}, "Sc": {"coordination": 4.0, "bond_A": 1.984, "bader_charge_e": 2.02}, "O": {"coordination": 3.9, "bond_A": 1.965, "bader_charge_e": -1.3}}}, "gap_eV": {"r²SCAN+rVV10": 1.35, "HSE06": 2.67}}}, "changes": {"from": "ZnO, stress-free", "the barrier to uniform reversal by the layered hexagonal structure, in meV per formula unit": {"r²SCAN+rVV10": -27.6, "r²SCAN": -28.0, "PBEsol": -27.6, "LDA": -30.2, "HSE06": -29.3, "methods_agree_on_the_sign": "yes"}, "the barrier on the lowest free path found, in meV per formula unit": {"r²SCAN+rVV10": -5.5, "r²SCAN": -5.4, "PBEsol": -5.1, "LDA": -5.4, "HSE06": -5.3, "methods_agree_on_the_sign": "yes"}, "the polarisation that reverses by the layered hexagonal structure, in μC/cm²": {"r²SCAN+rVV10": -1.6, "r²SCAN": -1.6, "PBEsol": -1.3, "LDA": -1.5, "methods_agree_on_the_sign": "yes"}}, "r²SCAN+rVV10_structure_at_the_top_by_the_layered_hexagonal_structure": {"cell_A": [[10.25, 0.0, 0.0], [0.0, 11.836, 0.0], [0.0, 0.0, 8.887]], "fractional_positions": {"Zn": "0.0023 0.9997 0.9709; 0.1685 0.2474 0.9712; 0.0004 0.1665 0.2208; 0.1643 0.4148 0.2151; 0.0019 0.9996 0.4716; 0.1670 0.2458 0.4714; 0.0000 0.1664 0.7217; 0.1651 0.4143 0.7273; 0.9985 0.4999 0.9713; 0.1654 0.7532 0.9704; 0.0032 0.6666 0.2215; 0.1699 0.9199 0.2289; 0.9973 0.4990 0.4712; 0.1659 0.7545 0.4719; 0.0018 0.6657 0.7211; 0.1698 0.9195 0.7136; 0.3330 0.0015 0.9698; 0.4984 0.2501 0.9626; 0.3347 0.1649 0.2288; 0.5011 0.4118 0.2143; 0.5001 0.2487 0.4796; 0.3355 0.1653 0.7140; 0.3351 0.4982 0.9664; 0.4979 0.7541 0.9649; 0.3305 0.6683 0.2150; 0.4958 0.9215 0.2291; 0.4985 0.7554 0.4776; 0.3321 0.6673 0.7272; 0.4975 0.9213 0.7138; 0.6652 0.9999 0.9713; 0.8329 0.2482 0.9712; 0.6649 0.1660 0.2206; 0.8331 0.4137 0.2205; 0.6658 0.0000 0.4714; 0.8329 0.2482 0.4714; 0.6648 0.1672 0.7219; 0.8335 0.4151 0.7221; 0.6645 0.4959 0.9571; 0.8366 0.7525 0.9650; 0.8349 0.9199 0.2213; 0.6664 0.4959 0.4856; 0.8363 0.7517 0.4776; 0.6667 0.6663 0.7226; 0.8334 0.9194 0.7214", "Li": "0.3330 0.0022 0.4725; 0.5015 0.4134 0.7292", "Sc": "0.3343 0.4983 0.4760; 0.6667 0.6659 0.2201", "O": "0.0009 0.0004 0.2188; 0.1663 0.2502 0.2189; 0.9991 0.1662 0.4695; 0.1635 0.4151 0.4678; 0.9999 0.0000 0.7200; 0.1661 0.2500 0.7198; 0.0001 0.1668 0.9692; 0.1674 0.4179 0.9705; 0.9988 0.5003 0.2193; 0.1666 0.7510 0.2194; 0.0005 0.6658 0.4697; 0.1666 0.9175 0.4702; 0.0000 0.4994 0.7194; 0.1670 0.7499 0.7192; 0.9999 0.6664 0.9690; 0.1657 0.9161 0.9685; 0.3328 0.0009 0.2105; 0.5003 0.2483 0.2187; 0.3336 0.1686 0.4696; 0.5022 0.4163 0.4631; 0.3333 0.0006 0.7283; 0.5009 0.2506 0.7199; 0.3334 0.1686 0.9694; 0.4986 0.4179 0.9763; 0.3320 0.5008 0.2283; 0.4975 0.7507 0.2189; 0.3341 0.6686 0.4682; 0.5007 0.9174 0.4701; 0.3313 0.5004 0.7099; 0.5011 0.7491 0.7199; 0.3333 0.6652 0.9699; 0.5012 0.9162 0.9691; 0.6668 0.9985 0.2190; 0.8332 0.2487 0.2191; 0.6674 0.1662 0.4683; 0.8325 0.4157 0.4683; 0.6673 0.0001 0.7199; 0.8333 0.2498 0.7198; 0.6665 0.1665 0.9705; 0.8328 0.4163 0.9706; 0.6674 0.4985 0.2190; 0.8361 0.7508 0.2195; 0.6664 0.6662 0.4603; 0.8337 0.9162 0.4689; 0.6686 0.5022 0.7204; 0.8325 0.7496 0.7194; 0.6670 0.6669 0.9786; 0.8336 0.9168 0.9699"}}, "run_times": ["one route's r²SCAN+rVV10 relaxations and elastic bands in our DFT code, with starts and steps from PET-MAD (96 atoms): 559 s on 8 vCPUs (AMD EPYC 9755).", "a search for paths with PET-MAD, and its r²SCAN+rVV10 saddles in our DFT code, 2 runs (96 atoms): 1,376 to 5,609 s each on 16 vCPUs (AMD EPYC 9755, Intel Xeon 6975P-C).", "r²SCAN+rVV10 single points in our DFT code, with a search for lower electronic states and Bader charges (96 atoms): 931 s on 8 vCPUs (AMD EPYC 9755).", "the phases, bands and saddle relaxed again in r²SCAN, in our DFT code, with steps from PET-MAD (96 atoms): 382 s on 8 vCPUs (AMD EPYC 9755).", "r²SCAN single points in our DFT code, with a search for lower electronic states (96 atoms): 389 s on 8 vCPUs (AMD EPYC 9755).", "the phases, bands and saddle relaxed again in PBEsol, in our DFT code, with steps from PET-MAD (96 atoms): 404 s on 8 vCPUs (AMD EPYC 9755).", "PBEsol single points in our DFT code, with a search for lower electronic states (96 atoms): 102 s on 8 vCPUs (AMD EPYC 9755).", "the phases, bands and saddle relaxed again in LDA, in our DFT code, with steps from PET-MAD (96 atoms): 345 s on 8 vCPUs (AMD EPYC 9755).", "LDA single points in our DFT code, with a search for lower electronic states (96 atoms): 100 s on 8 vCPUs (AMD EPYC 9755).", "HSE06 single points in our DFT code, with a search for lower electronic states (96 atoms): 42 s on one H100.", "r²SCAN+rVV10 single points in our DFT code, with a search for lower electronic states and Berry phases (96 atoms): 769 s on 8 vCPUs (AMD EPYC 9755).", "r²SCAN single points in our DFT code, with a search for lower electronic states and Berry phases (96 atoms): 560 s on 8 vCPUs (AMD EPYC 9755).", "PBEsol single points in our DFT code, with a search for lower electronic states and Berry phases (96 atoms): 156 s on 8 vCPUs (AMD EPYC 9755).", "LDA single points in our DFT code, with a search for lower electronic states and Berry phases (96 atoms): 148 s on 8 vCPUs (AMD EPYC 9755)."]}